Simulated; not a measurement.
{"formula": "CsPaOS2", "space_group": "P2_1/m", "property": "band gap", "method": {"name": "HSE06, without phonons or spin–orbit coupling, but for the values that name the coupling", "program": "dft", "known_error": "In our three tests on gaps that end in an empty f level, HSE06 without spin–orbit coupling lay 0 to 1.1 eV above the measured optical gap."}, "notes": ["The change that spin–orbit coupling makes to the gap is from HSE06 made self-consistent with it.", "Coordinates of k are in the reciprocal axes of the conventional cell.", "The remaining notes are on the crystal's structure and ground state.", "Few compounds of Pa have been made, so a missing competing phase is likelier than usual."], "values": {"band_gap_eV": 3.46, "gap_type": "direct", "valence_top_at": "zone-boundary point k = (0.5, 0, 0)", "conduction_bottom_at": "zone-boundary point k = (0.5, 0, 0)", "least_direct_gap_eV": 3.46, "band_gap_with_spin_orbit_eV": 3.38, "gap_type_with_spin_orbit": "indirect", "least_direct_gap_with_spin_orbit_eV": 3.43}, "structure": {"cell": {"a": 8.063, "b": 4.16, "c": 9.122, "beta": 105.74}, "sites": [["Cs", "2e", 0.1927, 0.25, 0.3105], ["Pa", "2e", 0.3171, 0.25, 0.8266], ["O", "2e", 0.0771, 0.25, 0.7745], ["S", "2e", 0.6538, 0.25, 0.3521], ["S", "2e", 0.6679, 0.25, 0.9629]], "relaxed_in": "r²SCAN+rVV10", "starting_structure": "a calculated one from the Alexandria database"}, "ground_state": {"method": "r²SCAN+rVV10", "program": "dft", "energy_above_hull_meV_per_atom": 39, "band_gap_eV": 2.5, "band_gap_with_spin_orbit_eV": 2.32, "magnetic_order": "none"}, "notes_on_the_results": {"notes": ["The conduction bands are as low at a point near k = (0.33, 0, 0), to within 0.01 eV."]}, "run_times": {"this_property": ["HSE06 single point with band energies, 2 runs (10 atoms): 42 s (12 k-points, bands at 3 k-points) and 1.9 min (48 k-points, bands at 5 k-points) on 16 vCPUs.", "HSE06+SOC single point with band energies (10 atoms, 12 k-points, bands at 3 k-points): 2.8 min on 16 vCPUs (AMD EPYC).", "Together these used 86 vCPU-minutes."]}}